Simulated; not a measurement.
{"formula": "Y3VB7", "space_group": "Cmcm", "property": "Bader charges", "method": {"name": "r²SCAN, with Bader's analysis of the density", "program": "our DFT code", "known_error": "In our tests on over 100 crystals, our DFT code's and VASP's mean charges of an element differed by 0.01 e in the median, and by about 0.3 e at most, in perchlorates, where our DFT code's match a calculation with all the electrons."}, "notes": ["Sites are numbered by element in the order of the structure's list, and are given only where an element's atoms differ by 0.05 e or more.", "A Bader charge is not an oxidation state: in a salt it's usually smaller, and in an alloy it also counts how the atoms share the space.", "Our own script averages the atoms' charges, and gives any maximum of the density on a bond between two like atoms of a non-metal or metalloid to those atoms.", "Electrons between the atoms, as in an electride, count as an atom's unless the density has a maximum there."], "caution": "The crystal's structure or ground state is in some doubt; see the notes after the results.", "structure": {"cell": {"a": 3.44, "b": 15.934, "c": 9.426}, "sites": [["Y", "4c", 0, 0.2423, 0.25], ["Y", "8f", 0, 0.1058, 0.5596], ["V", "4c", 0, 0.053, 0.25], ["B", "4c", 0, 0.4591, 0.25], ["B", "8f", 0, 0.2733, 0.5323], ["B", "8f", 0, 0.3682, 0.6496], ["B", "8f", 0, 0.479, 0.5954]], "relaxed_in": "r²SCAN", "starting_structure": "a calculated one from the Alexandria database"}, "values": {"mean_charges_e": {"Y": 1.64, "V": 1.16, "B": -0.87}, "charges_of_unlike_sites_e": {"B1": -1.19, "B2": -0.89, "B3": -0.78, "B4": -0.77}, "mean_basin_volumes_Å3": {"Y": 13.8, "V": 9.4, "B": 11.2}}, "ground_state": {"method": "r²SCAN", "program": "our DFT code", "energy_above_hull_meV_per_atom": 5, "magnetic_order": "ferromagnetic", "kind_of_order_is_decided_in_this_method": false}, "notes_on_the_results": {"notes": ["The remaining notes are on the crystal's structure and ground state.", "The magnetic order is undecided, since a rougher run with opposed spins, which are slight within the atomic spheres, ended near or below parallel spins and wasn't followed up. DFT often gives a metal weak moments that the real one lacks, so this one's may not be real."]}, "run_times": {"this_property": ["Our DFT code, r²SCAN single point with Bader charges (22 atoms, 432 k-points, spin-polarised): 82 s on 16 vCPUs (AMD EPYC)."]}}